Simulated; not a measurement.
{"formula": "LiVO(PO4)", "space_group": "Pnma", "property": "altermagnetism and spin splitting", "method": {"name": "r²SCAN+U (U = 1 eV on V)", "program": "dft", "known_error": "Its classing of a given order agreed with a second analysis for all 137 antiferromagnets in our tests, so it is as sure as the calculated order and structure."}, "notes": ["These values belong to the calculated collinear order, which may well not be the real one, and another order would have others.", "The remaining notes are on the crystal's structure and ground state.", "r²SCAN+U can choose the wrong magnetic order, or give one to a crystal that really has none.", "A U can give moments to a compound with one d electron that really has none, as it does the metal SrVO₃, and VO₂, whose ions really pair."], "structure": {"cell": {"a": 7.374, "b": 6.297, "c": 7.215}, "sites": [["Li", "4a", 0, 0, 0], ["V", "4c", 0.1716, 0.25, 0.2792], ["P", "4c", 0.3744, 0.25, 0.8742], ["O", "4c", 0.0467, 0.25, 0.5097], ["O", "4c", 0.2035, 0.25, -0.0012], ["O", "4c", 0.3864, 0.25, 0.3413], ["O", "8d", 0.1286, 0.5555, 0.245]], "relaxed_in": "r²SCAN+U (U = 1 eV on V)", "starting_structure": "a calculated one from the Materials Project"}, "values": {"is_altermagnet": false, "largest_spin_moment_within_a_sphere_μB": 0.73, "best_other_order_less_best_altermagnet_meV_per_magnetic_atom": -3.5}, "ground_state": {"method": "r²SCAN+U", "program": "dft", "energy_above_hull_meV_per_atom": 0, "magnetic_order": "antiferromagnetic"}, "notes_on_the_results": {"notes": ["In the calculated order, spins are parallel out to 3.71 Å, and opposed in all of the V–V pairs at 4.93 Å and in all at 5.14 Å. The real crystal's pattern can be another.", "It isn't an altermagnet, since an inversion takes one spin's atoms to the other's, which makes the two spins' bands the same at every k-point. Of the orders that were searched, the best altermagnet lies 3.5 meV per V higher. That compares the best order of each sort on the structure and k-points of the search's rougher runs, and so leaves out what each gains by relaxing."]}}